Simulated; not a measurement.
{"material": "amorphous SiO₂/largely crystalline HfO₂ with an oxide layer of 50% Ba and 50% Dy", "family": "dipole layers between amorphous silica and largely crystalline hafnia", "design": {"dopant": "Dy", "codopant": "Ba", "share": 50}, "added_cations_1e14_per_cm2": {"Ba": 3.63, "Dy": 3.63}, "method": "Learned potentials made this structure. NEP89 quenched the two films, and PET-MAD relaxed them, and then, with every mass set to 25 u, melted the middle of the stack at 5000 K, held it at 3200 K for 4.5 ps, cooled it to 1400 K in 9 ps and then to 100 K, and relaxed it. r²SCAN in our DFT code at 500 eV (PAW, Γ point, dipole correction) then relaxed it for up to 12 steps, towards 0.12 eV/Å. Atoms tagged 0 stayed where the potentials put them, and those tagged 2 moved as one body. The undoped stacks' and crystalline oxides' values were calculated beforehand in our DFT code, with the same PAW files. A threshold shift is the vacuum step of a blank, which is the same stack with a layer of HfO₂, less this stack's. The learned potential is poor for open 4f shells, so it melted Y in place of Dy, and only the DFT relaxation tells the two apart. There Dy is trivalent, with its 4f electrons held in the core, so their levels are left out of the gap.", "check_against_measurements": "This method missed its check: for six elements, differences between mean shifts were 0.32 V off, where 0.25 was allowed and predicting no change gives 0.44. That supports a large change's direction, and not its size. The other quantities are unchecked. No measured shift was compared for Ba. Measured with Dy alone, in other stacks: about −0.25 V from a 1 nm cap, of which an unknown share reached the interface (Van Elshocht et al., Journal of Vacuum Science and Technology B 27, 209, 2009).", "limits": "There is no silicon channel, gate metal or fixed charge, and the layer was put at the interface by hand. The potentials have no explicit long-range electrostatics. PET-MAD's energies favour large dipoles more than r²SCAN's do, so it probably exaggerates differences between layers. The slab's free faces can set its gap. The melt's height is fixed by an assumed volume for each oxide, which the added thickness mostly repeats.", "note": "This is one small glass. Its step scatters from glass to glass by 0.6 to 1.2 V, depending on the layer, so only the mean of many is a prediction. A state's shares are as our DFT code divides it among the atoms, and another division would give other shares.", "caution": "Some of these results are doubtful; see the notes after them.", "zero_of_the_shifts": "The blank only adds HfO₂ to HfO₂, which should shift nothing, yet its vacuum step lies 0.26 ± 0.05 V from that of the stack with no layer, for an unknown cause. So the zero of these shifts is unsure by about that much, and those from the blank were mostly more negative than the measured ones.", "threshold_shift_of_all_cells_V": {"mean": -0.98, "standard_error": 0.08, "cells": 128, "mean_from_the_stack_with_no_layer": -0.715}, "r2SCAN": {"vacuum_step_hafnia_less_silica_eV": -1.36, "slab_gap_eV": 3.555, "highest_filled_state_shares": {"Si": 0.0, "O": 0.92, "Hf": 0.01, "Ba": 0.03, "Dy": 0.03}, "lowest_empty_state_shares": {"Si": 0.0, "O": 0.39, "Hf": 0.61, "Ba": 0.0, "Dy": 0.0}, "threshold_shift_V": -0.472, "largest_force_left_eV_per_angstrom": 0.062, "dopants": {"Ba": {"effective_coordination_number": 5.46, "oxygen_bond_angstrom": 2.697, "share_of_its_oxygens_on_Si": 0.56, "share_of_its_oxygens_on_Hf": 0.44}, "Dy": {"effective_coordination_number": 5.44, "oxygen_bond_angstrom": 2.274, "share_of_its_oxygens_on_Si": 0.35, "share_of_its_oxygens_on_Hf": 0.6}}, "Si_O_Si_bridges": 43, "oxygens_on_one_Si": 10, "O_O_bonds": 0}, "structure_from_the_learned_potentials": {"cell_angstrom": [10.5, 10.5, 30.0], "elements": "Si O O O O Si O Si O O O O O O O O Si O O O O Si Si O Si Si Si Si O O O O O O O O O Si O O O Si Si O O O Si O Si Si Si Si O O Si O O O O O O O Si Si O O Si Si O Si O O Hf O O O Hf O O Hf O Hf Hf Hf O O O Hf Hf Hf O O O O O O O O O O O Hf O Hf Hf O O O Hf Hf O Hf O Hf O O O O O Hf Hf O O O O O Hf O O O O Hf Hf O Hf O O O O O O O Hf Hf O O Ba Ba Dy O Dy O Ba Ba O O O Dy O Dy O O", "tags": "111110011001101000000000011101110111111111001001100110110110101100000001212111111121211212121212122122221121111111212222212221112212211122221222111111111111111111", "positions_angstrom": [[1.722, 9.816, 11.805], [6.142, 3.876, 11.545], [8.291, 10.294, 13.152], [2.566, 8.521, 12.167], [4.183, 0.24, 10.631], [8.188, 0.898, 7.086], [1.486, 5.811, 5.437], [4.131, 0.629, 12.231], [0.123, 6.07, 12.433], [5.612, 6.841, 7.433], [10.018, 4.666, 8.696], [8.304, 3.381, 10.134], [8.601, 5.868, 14.303], [2.063, 1.444, 8.057], [1.486, 10.317, 10.259], [3.98, 1.221, 6.108], [5.26, 0.381, 6.679], [0.76, 6.857, 7.752], [5.217, 0.581, 8.279], [10.128, 4.132, 6.19], [8.543, 2.496, 7.412], [6.962, 6.324, 8.232], [1.515, 7.2, 6.346], [6.756, 0.891, 6.274], [4.861, 9.972, 9.388], [1.073, 5.034, 11.584], [9.69, 2.658, 10.631], [8.598, 1.403, 13.281], [9.312, 0.175, 6.112], [4.946, 10.121, 13.144], [8.192, 5.476, 11.709], [2.32, 4.666, 12.556], [3.102, 7.544, 6.56], [0.215, 9.61, 12.463], [3.194, 3.247, 14.913], [2.474, 0.632, 12.554], [6.25, 9.35, 10.008], [8.285, 6.829, 15.64], [0.939, 4.412, 14.806], [10.367, 1.75, 9.469], [6.628, 5.49, 9.59], [5.904, 3.108, 12.959], [1.259, 4.335, 6.15], [4.125, 8.691, 8.695], [1.467, 5.657, 10.11], [7.865, 5.227, 7.366], [2.407, 1.551, 6.427], [8.69, 7.831, 12.676], [9.051, 6.27, 12.807], [0.943, 5.465, 8.573], [9.067, 4.085, 7.445], [7.747, 9.174, 9.403], [4.63, 2.135, 12.623], [0.387, 9.993, 7.976], [9.143, 9.298, 12.195], [7.164, 2.139, 13.363], [1.448, 0.438, 5.731], [9.303, 1.698, 11.851], [8.603, 5.841, 16.902], [7.754, 7.709, 8.665], [0.25, 3.686, 11.266], [8.077, 10.421, 8.431], [7.329, 4.55, 10.719], [2.462, 4.601, 14.233], [0.643, 8.482, 5.793], [5.111, 9.277, 6.354], [0.287, 9.986, 6.353], [4.492, 8.036, 7.238], [2.027, 2.975, 5.693], [0.948, 0.635, 8.977], [1.867, 4.512, 7.653], [3.381, 5.84, 14.663], [8.417, 9.641, 23.025], [5.71, 4.15, 14.139], [4.536, 9.634, 24.511], [5.857, 2.365, 20.056], [9.852, 0.837, 20.343], [8.262, 0.9, 18.822], [0.527, 0.34, 18.708], [2.572, 6.22, 18.535], [4.115, 8.708, 15.569], [4.839, 7.786, 20.425], [0.582, 0.88, 24.122], [2.014, 9.601, 19.371], [7.302, 0.892, 22.741], [9.118, 6.1, 20.722], [6.167, 2.619, 16.902], [5.834, 0.887, 24.135], [5.199, 7.967, 16.954], [3.174, 6.125, 23.031], [3.355, 9.619, 20.935], [1.728, 9.627, 24.549], [5.969, 6.104, 20.76], [4.537, 6.129, 24.512], [3.437, 6.147, 20.648], [1.729, 6.125, 24.549], [3.198, 0.902, 18.924], [6.982, 6.141, 24.563], [1.732, 2.626, 24.548], [1.159, 7.693, 19.379], [4.587, 4.385, 22.547], [0.585, 7.878, 24.126], [4.583, 0.882, 22.55], [0.584, 4.378, 24.125], [2.05, 2.698, 18.899], [1.484, 0.046, 15.676], [4.54, 2.637, 24.504], [3.594, 8.211, 18.716], [7.165, 2.744, 18.564], [9.997, 8.046, 20.444], [0.978, 4.738, 19.136], [4.519, 0.932, 20.482], [6.179, 4.523, 18.777], [9.971, 4.142, 20.405], [9.83, 0.892, 22.538], [3.438, 2.695, 20.915], [9.834, 7.886, 22.542], [4.587, 7.877, 22.553], [9.787, 9.641, 24.496], [5.833, 4.387, 24.137], [8.42, 6.141, 23.03], [0.654, 9.709, 20.89], [7.305, 7.889, 22.745], [6.982, 2.638, 24.557], [6.979, 9.639, 24.554], [8.6, 9.662, 20.88], [4.812, 4.423, 20.323], [5.812, 9.797, 20.368], [2.056, 0.877, 22.734], [9.788, 6.136, 24.504], [8.686, 2.597, 20.923], [8.418, 2.642, 23.026], [3.173, 9.628, 23.032], [8.791, 8.179, 18.831], [7.286, 9.559, 19.039], [6.207, 7.747, 18.87], [9.831, 4.389, 22.541], [2.06, 7.876, 22.741], [7.304, 4.394, 22.746], [2.056, 4.377, 22.735], [0.683, 2.46, 20.373], [9.79, 2.637, 24.498], [5.835, 7.885, 24.139], [3.172, 2.629, 23.027], [1.456, 6.32, 16.961], [8.817, 9.311, 10.605], [4.842, 7.602, 13.14], [9.54, 10.367, 16.502], [0.069, 4.731, 16.869], [3.466, 4.17, 18.711], [7.658, 6.098, 18.969], [9.282, 8.071, 15.589], [1.571, 8.059, 14.89], [4.854, 0.667, 15.514], [1.157, 2.757, 17.14], [9.58, 1.7, 14.515], [8.854, 3.986, 18.705], [1.287, 1.951, 14.94], [6.648, 7.114, 15.768], [4.874, 4.416, 16.087], [6.324, 9.777, 17.291], [4.305, 6.183, 17.338]]}, "structure_after_r2SCAN": {"cell_angstrom": [10.5, 10.5, 30.0], "elements": "Si O O O O Si O Si O O O O O O O O Si O O O O Si Si O Si Si Si Si O O O O O O O O O Si O O O Si Si O O O Si O Si Si Si Si O O Si O O O O O O O Si Si O O Si Si O Si O O Hf O O O Hf O O Hf O Hf Hf Hf O O O Hf Hf Hf O O O O O O O O O O O Hf O Hf Hf O O O Hf Hf O Hf O Hf O O O O O Hf Hf O O O O O Hf O O O O Hf Hf O Hf O O O O O O O Hf Hf O O Ba Ba Dy O Dy O Ba Ba O O O Dy O Dy O O", "tags": "111110011001101000000000011101110111111111001001100110110110101100000001212111111121211212121212122122221121111111212222212221112212211122221222111111111111111111", "positions_angstrom": [[1.641, 9.738, 11.778], [6.047, 3.838, 11.472], [8.197, 10.203, 13.096], [2.426, 8.397, 12.049], [4.098, 0.195, 10.592], [8.188, 0.898, 7.086], [1.486, 5.811, 5.437], [4.072, 0.524, 12.194], [0.091, 5.978, 12.379], [5.612, 6.841, 7.433], [10.018, 4.666, 8.696], [8.207, 3.309, 10.025], [8.467, 5.672, 14.106], [2.063, 1.444, 8.057], [1.437, 10.327, 10.27], [3.98, 1.221, 6.108], [5.26, 0.381, 6.679], [0.76, 6.857, 7.752], [5.217, 0.581, 8.279], [10.128, 4.132, 6.19], [8.543, 2.496, 7.412], [6.962, 6.324, 8.232], [1.515, 7.2, 6.346], [6.756, 0.891, 6.274], [4.861, 9.972, 9.388], [1.016, 4.922, 11.522], [9.589, 2.595, 10.546], [8.449, 1.33, 13.143], [9.312, 0.175, 6.112], [4.857, 9.974, 13.072], [8.165, 5.427, 11.522], [2.284, 4.474, 12.416], [3.102, 7.544, 6.56], [0.142, 9.591, 12.46], [3.02, 2.969, 14.78], [2.414, 0.514, 12.575], [6.251, 9.368, 10.006], [7.983, 6.596, 15.421], [0.755, 4.086, 14.498], [10.333, 1.738, 9.397], [6.539, 5.452, 9.531], [5.775, 3.038, 12.873], [1.259, 4.335, 6.15], [4.125, 8.691, 8.695], [1.466, 5.606, 10.102], [7.865, 5.227, 7.366], [2.407, 1.551, 6.427], [8.688, 7.738, 12.586], [8.997, 6.165, 12.666], [0.943, 5.465, 8.573], [9.067, 4.085, 7.445], [7.738, 9.174, 9.388], [4.529, 2.043, 12.527], [0.387, 9.993, 7.976], [9.088, 9.229, 12.153], [7.042, 2.073, 13.202], [1.448, 0.438, 5.731], [9.184, 1.588, 11.724], [8.266, 5.545, 16.629], [7.754, 7.709, 8.665], [0.12, 3.624, 11.216], [8.077, 10.421, 8.431], [7.237, 4.475, 10.624], [2.318, 4.33, 14.094], [0.643, 8.482, 5.793], [5.111, 9.277, 6.354], [0.287, 9.986, 6.353], [4.492, 8.036, 7.238], [2.027, 2.975, 5.693], [0.948, 0.635, 8.977], [1.867, 4.512, 7.653], [3.177, 5.579, 14.579], [8.014, 9.27, 22.624], [5.559, 4.061, 14.056], [4.133, 9.263, 24.11], [5.475, 2.019, 19.707], [9.483, 0.482, 19.97], [7.919, 0.514, 18.468], [0.208, 0.086, 18.358], [2.175, 5.845, 18.185], [3.748, 8.369, 15.28], [4.443, 7.408, 20.039], [0.179, 0.508, 23.721], [1.644, 9.252, 18.982], [6.899, 0.521, 22.341], [8.734, 5.732, 20.338], [5.94, 2.173, 16.591], [5.431, 0.516, 23.734], [4.844, 7.639, 16.652], [2.771, 5.754, 22.63], [2.951, 9.272, 20.544], [1.324, 9.256, 24.148], [5.558, 5.7, 20.355], [4.133, 5.757, 24.112], [3.032, 5.768, 20.264], [1.326, 5.753, 24.148], [2.873, 0.532, 18.502], [6.578, 5.769, 24.162], [1.328, 2.254, 24.148], [0.791, 7.337, 18.995], [4.183, 4.013, 22.146], [0.181, 7.506, 23.725], [4.179, 0.511, 22.149], [0.18, 4.006, 23.724], [1.657, 2.296, 18.535], [1.221, -0.241, 15.446], [4.136, 2.265, 24.103], [3.22, 7.896, 18.35], [6.868, 2.361, 18.266], [9.621, 7.677, 20.05], [0.638, 4.356, 18.779], [4.154, 0.562, 20.088], [5.808, 4.131, 18.333], [9.611, 3.781, 20.016], [9.426, 0.52, 22.137], [3.035, 2.316, 20.51], [9.431, 7.515, 22.141], [4.184, 7.506, 22.152], [9.384, 9.27, 24.095], [5.43, 4.016, 23.736], [8.017, 5.769, 22.63], [0.261, 9.346, 20.48], [6.901, 7.518, 22.344], [6.579, 2.267, 24.156], [6.576, 9.267, 24.153], [8.216, 9.293, 20.506], [4.424, 4.025, 19.903], [5.426, 9.431, 20.027], [1.652, 0.506, 22.333], [9.385, 5.764, 24.103], [8.276, 2.247, 20.508], [8.014, 2.27, 22.625], [2.769, 9.257, 22.631], [8.419, 7.822, 18.469], [6.915, 9.191, 18.71], [5.86, 7.397, 18.551], [9.428, 4.018, 22.14], [1.657, 7.504, 22.34], [6.901, 4.023, 22.346], [1.653, 4.005, 22.335], [0.296, 2.106, 20.038], [9.387, 2.266, 24.097], [5.432, 7.513, 23.739], [2.769, 2.258, 22.626], [1.068, 5.943, 16.615], [8.825, 9.287, 10.566], [4.625, 7.358, 12.995], [9.21, 10.191, 16.17], [-0.308, 4.345, 16.453], [3.11, 3.745, 18.28], [7.276, 5.728, 18.618], [8.931, 7.869, 15.426], [1.268, 7.757, 14.651], [4.321, 0.368, 15.462], [0.8, 2.406, 16.774], [9.406, 1.662, 14.384], [8.523, 3.615, 18.311], [1.117, 1.64, 14.601], [6.341, 6.852, 15.475], [4.654, 4.075, 16.014], [5.884, 9.456, 17.016], [3.994, 5.856, 17.164]]}, "notes_on_the_results": {"known_limit": "Where our DFT code holds a lanthanide's 4f shell in the core, it uses pslibrary's PAW files with an added f projector. That projector was set by agreement with VASP, so a repeat in VASP isn't wholly independent. "}, "run_times": ["melt and quench of 2 cells with the learned potential PET-MAD, 64 runs (162 atoms): 2,044 to 5,319 s each on 4 vCPUs (AMD EPYC, Intel Xeon).", "r²SCAN relaxation in our DFT code, 128 runs (162 atoms): 120 to 1,355 s each on 16 vCPUs (AMD EPYC, Intel Xeon).", "HSE06 single point in our DFT code, 4 runs (162 atoms): 487 to 841 s each on 16 vCPUs (AMD EPYC)."]}